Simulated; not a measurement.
{"formula": "BaCdP", "space_group": "C2/m", "property": "electric field gradients and quadrupole couplings", "method": {"name": "r²SCAN+rVV10", "program": "dft", "known_error": "In our tests on 74 crystals, 83 quadrupole couplings of various elements lay typically 10% from the measured ones, and within 25% four times in five, though small ones can be far off."}, "notes": ["The gradients are for atoms at rest. Vzz is the tensor's principal value of largest size. A coupling is the size of eQVzz/h, for the isotope's tabulated quadrupole moment Q (Stone, IAEA, INDC(NDS)-0833, 2021)."], "caution": "The crystal's structure or ground state is in some doubt; see the notes after the results.", "values": {"sites": {"Ba": {"Vzz_1e21_V_per_m2": -6.44, "asymmetry": 0.52, "Vzz_axis": "towards a neighbouring P", "isotope": "137Ba", "quadrupole_coupling_size_MHz": 36.7, "highest_NQR_line_MHz": 19.2}, "Cd": {"Vzz_1e21_V_per_m2": 7.0, "asymmetry": 0.8}, "P": {"Vzz_1e21_V_per_m2": 2.27, "asymmetry": 0.74}}}, "structure": {"cell": {"a": 10.971, "b": 4.525, "c": 7.156, "beta": 100.21}, "sites": [["Ba", "4i", 0.1204, 0, 0.2984], ["Cd", "4i", 0.3822, 0, 0.0671], ["P", "4i", 0.1802, 0, 0.7627]], "relaxed_in": "r²SCAN+rVV10", "starting_structure": "a calculated one from the Open Quantum Materials Database"}, "ground_state": {"method": "r²SCAN+rVV10", "program": "dft", "energy_above_hull_meV_per_atom": 39, "magnetic_order": "none"}, "notes_on_the_results": {"notes": ["The remaining notes are on the crystal's structure and ground state.", "At its size, the gap in r²SCAN+rVV10 is typically 20 to 40% too narrow, by our tests, and can be under half the real one."]}, "run_times": {"this_property": ["r²SCAN+rVV10 single point with electric field gradients (6 atoms, 240 k-points): 20 s on 4 vCPUs (Intel Xeon)."]}}